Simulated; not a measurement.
{"formula": "BaLaGaSe4", "space_group": "P2_1/m", "property": "spin–orbit splittings at the band edges", "method": {"name": "r²SCAN with spin–orbit coupling", "program": "dft", "known_error": "In our tests on 11 semiconductors with no atom heavier than tellurium, r²SCAN's split-off energies were typically 5% under the measured ones (in Carrier and Wei, arXiv:cond-mat/0403409), while its gaps are usually too narrow, and its spin splittings have had only one test against measurement (Sakano et al., arXiv:1205.3005)."}, "notes": ["The bands, and so the gap, were made self-consistent with spin–orbit coupling, with no atom moved.", "The crystal has an inversion, which with time reversal keeps every level twofold, so no band's spins are split.", "Coordinates of k are in the reciprocal axes of the conventional cell.", "The remaining notes are on the crystal's structure and ground state.", "The gap in r²SCAN+rVV10 is typically 20 to 30% too narrow, by our tests."], "structure": {"cell": {"a": 6.893, "b": 6.963, "c": 8.813, "beta": 108.02}, "sites": [["Ba", "2e", 0.2458, 0.25, 0.437], ["La", "2e", 0.2677, 0.25, 0.9431], ["Ga", "2e", 0.7225, 0.25, 0.8134], ["Se", "2e", 0.915, 0.25, 0.631], ["Se", "2e", 0.9238, 0.25, 0.0869], ["Se", "4f", 0.4877, 0.5116, 0.7649]], "relaxed_in": "r²SCAN+rVV10", "starting_structure": "a calculated one from the Alexandria database"}, "values": {"r²SCAN_gap_without_the_coupling_eV": 1.6, "r²SCAN_gap_with_the_coupling_eV": 1.56, "valence_top_at": "Γ", "conduction_bottom_at": "zone-boundary point k = (0.5, 0, 0)", "valence_spin_splitting_meV": 0, "valence_spin_splitting_coefficient_α_eV_Å": 0, "conduction_spin_splitting_meV": 0, "conduction_spin_splitting_coefficient_α_eV_Å": 0}, "ground_state": {"method": "r²SCAN+rVV10", "program": "dft", "energy_above_hull_meV_per_atom": 15, "magnetic_order": "none"}, "notes_on_the_results": {"notes": ["Without the coupling, neither edge is a threefold level that lies clear of the other bands, so no split-off energy is given."]}, "run_times": {"this_property": ["r²SCAN single point, 2 runs (14 atoms): 15 s (24 k-points) and 28 s (96 k-points) on 4 vCPUs (AMD EPYC).", "r²SCAN single point with band energies (14 atoms, 24 k-points, bands at 76 k-points): 17 s on 16 vCPUs (AMD EPYC).", "r²SCAN single point with band energies, 2 runs (14 atoms, 24 k-points, bands at 22 k-points): 17 to 21 s each on 4 vCPUs (AMD EPYC).", "r²SCAN+SOC single point with band energies (14 atoms, 24 k-points, with a search for the band edges over many further k-points): 24 s on 16 vCPUs (AMD EPYC).", "Together these used 16 vCPU-minutes."]}}